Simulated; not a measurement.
{"formula": "HfCu7Al5", "space_group": "Imm2", "property": "optical response and colour of a metal", "method": {"name": "r²SCAN", "program": "dft", "known_error": "In our tests on 21 metals, its reflectance near 633 nm missed the measured one by 4 percentage points in the median, but by 19 to 28 in copper, TiN and AuAl₂, and in an earlier test by 38 in VN."}, "notes": ["The spectrum is that of independent particles, without local fields or spin–orbit coupling. The free electrons' damping isn't calculated, but taken as 0.1 eV. The transitions between bands are smeared by 0.1 eV, and their lifetimes, which would smooth peaks and dips, are left out.", "A reflectance is a flat surface's at normal incidence, and the colour is that of its mirror reflection in daylight. They and ε are means over polarisations. The film is free-standing and has that mean ε, and the sunlight is AM1.5G. The sphere is far smaller than the wavelength, and a value for a range is a mean over photon energy.", "r²SCAN puts the filled d bands of Cu too high, so any transitions from them begin too low, in a true metal by some tenths of an eV.", "The lowest plasmon is taken as the first energy at which ε₁ rises through zero with an ε₂ under 2, or under 5 if that zero is sharp. The strongest peak of energy loss can lie far higher. Over 8 eV ε₁ often grazes zero, so the plasmon can be many eV wide, and another zero could have counted. Its energy hasn't been tested against measurement."], "structure": {"cell": {"a": 4.88, "b": 8.443, "c": 8.492}, "sites": [["Hf", "2a", 0, 0, 0], ["Cu", "2b", 0, 0.5, 0.2943], ["Cu", "4d", 0, 0.2773, 0.503], ["Cu", "8e", 0.2494, 0.2519, 0.7558], ["Al", "2a", 0, 0, 0.3511], ["Al", "2a", 0, 0, 0.6619], ["Al", "2b", 0, 0.5, 0.699], ["Al", "4d", 0, 0.3433, 0.0095]], "relaxed_in": "r²SCAN", "starting_structure": "a calculated one, made by putting other elements into a structure from the Materials Project or the Crystallography Open Database and relaxing it with the learned potential PET-OMat"}, "values": {"unscreened_plasma_energy_of_free_electrons_eV": 4.76, "least_unscreened_plasma_energy_over_polarisations_eV": 4.13, "polarisation_of_plasmon_and_onset": "along a", "lowest_plasmon_eV": 16.59, "interband_onset_eV": null, "reflectance_percent": {"450 nm": 56, "550 nm": 58, "633 nm": 60, "650 nm": 61}, "permittivity_at_633_nm": {"ε1": -4.3, "ε2": 21}, "interband_ε2": {"0.5 eV": 97, "0.75 eV": 57, "1 eV": 35, "1.25 eV": 31, "1.5 eV": 25, "2 eV": 21, "3 eV": 14, "5 eV": 8.4}, "plasmonic_quality_−ε1/ε2_at_633_nm": 0.2, "colour_CIELAB": {"L*": 81, "a*": 1, "b*": 2, "C*": 2}, "sunlight_absorbed_by_an_opaque_piece_percent": 36, "daylight_through_a_10_nm_film_percent": 22, "width_of_hyperbolic_range_eV": 0.0, "absorption_of_a_small_sphere_in_water_um2_per_um3": {"400 to 700 nm": 15, "700 to 1350 nm": 4.5}, "mean_interband_ε2_from_800_to_2500_nm": 43}, "ground_state": {"method": "r²SCAN", "program": "dft", "energy_above_hull_meV_per_atom": 16, "magnetic_order": "none"}, "notes_on_the_results": {"notes": ["The free electrons' plasma energy is 4.76 eV (5.6 along a, 4.4 along b and 4.1 along c). The plasmon is given for light polarised along a, where the crystal conducts best. With the transitions between bands, the lowest plasmon lies at 16.59 eV, where that polarisation's ε₁ rises through zero and ε₂, with the free electrons' part, is 0.71.", "For light polarised along a, the ε₂ of the transitions between bands is already over 1 at 0.3 eV, the lowest energy that is looked at, so no onset is given. A clear window, in which it stays under 1 just above the plasmon, is looked for only where the plasmon lies under 5 eV.", "At 633 nm, by axis, ε is −11 + 16i along a, 1.2 + 22i along b and −2.7 + 26i along c. Depending on the polarisation, it reflects 67% along a, 54% along b and 60% along c, a contrast of 13 points.", "The absorption of a small sphere of it in water has no strong, clear peak between 0.5 and 5 eV, but rises to 63 μm² per μm³ by 5 eV. The sphere's plasmon needs ε₁ near −3.5 and a small ε₂.", "From 1.75 eV to 2.61 eV, ε₁ is negative for one polarisation and positive for another. But to count as hyperbolic it has to be larger in size than ε₂ in both, and no such range is 0.05 eV wide. Within that stretch it comes nearest at 2.36 eV, where ε is −6.9 + 13i along a, 2.4 + 21i along b and −5.1 + 21i along c."]}, "run_times": {"this_property": ["r²SCAN single point with independent-particle optics (13 atoms, 375 k-points, 150 bands, k·p interpolation between the k-points): 3.0 min on 4 vCPUs (AMD EPYC)."]}}